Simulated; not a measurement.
{"formula": "Cd3P2", "space_group": "P4_2/nmc", "property": "an insulator's quasiparticle gap, as photoemission measures it", "method": {"name": "G₀W₀, starting from the crystal as relaxed in r²SCAN", "program": "dft", "settings": {"start": "HSE06"}, "as_run": ["G₀W₀ from HSE06, by the DFT code, on the structure that r²SCAN relaxed in the DFT code, with the screening's full dependence on frequency and without spin–orbit coupling or phonons."], "by_quantity": ["band gap, least direct gap: G₀W₀ from HSE06"], "in_general": "One step of many-body perturbation theory corrects a starting functional's band edges for screened exchange and correlation. Excitons, phonons and spin–orbit coupling, which usually lower absorption edges, are left out. Started from r²SCAN it averaged 0.1 eV above 24 simple solids' measured gaps, and started from HSE06 0.3, scattering by 0.2. From r²SCAN, shallow filled d levels left gaps too narrow, by 1.4 eV in CuCl and 0.5 in ZnO, probably partly because our basis is incomplete. The DFT code calculates the quasiparticle levels. Our own scripts extrapolate them in plane waves and k-points, interpolate the corrections onto the crystal's denser bands, and for heavy atoms may estimate spin–orbit coupling from its effect in r²SCAN.", "caveats": ["This is the tetragonal Cd₃P₂, of the Zn₃P₂ type. It has also been described as cubic."]}, "notes": ["G₀W₀ from HSE06, by the DFT code, on the structure that r²SCAN relaxed in the DFT code, with the screening's full dependence on frequency and without spin–orbit coupling or phonons."], "values": {"band_gap_by_G₀W₀_from_HSE06_in_eV": 0.61, "least_direct_gap_by_G₀W₀_from_HSE06_in_eV": 0.61, "excess_of_the_least_direct_gap_over_the_band_gap_by_G₀W₀_from_HSE06_in_eV": 0}, "structure": {"origin_choice": 2, "cell": {"a": 8.788, "c": 12.341}, "sites": [["Cd", "8g", 0.25, 0.0398, 0.1325], ["Cd", "8g", 0.25, 0.5068, 0.3998], ["Cd", "8g", 0.25, 0.5355, 0.8511], ["P", "4c", 0.75, 0.25, 0.0073], ["P", "4d", 0.25, 0.25, 0.4906], ["P", "8f", 0.0075, 0.9925, 0.25]], "relaxed_in": "r²SCAN", "starting_structure": "a calculated one from the Materials Project"}, "notes_on_the_results": {"notes": ["Band gap by G₀W₀: 0.61 eV, direct, at Γ.", "In HSE06, G₀W₀'s two edge states lie 0.67 eV apart. With bare exact exchange in place of HSE06's exchange and correlation they would lie 5.3 eV apart, so screening takes back 4.7 eV. The quasiparticles' weights Z are 0.74 at the top and 0.76 at the bottom.", "Convergence: 8 k-points, with the screening and the empty bands cut off at 100 eV, give an unconverged 0.58 eV. Extrapolating the mesh, from 4 and 8 points, changes that by 0.00 eV. Extrapolating the basis, by runs with harder PAW files and cutoffs of up to 260 eV on a coarser mesh, and by a remainder that is fitted to higher cutoffs in small cells, changes it by +0.04 eV. The numerical error is about ±0.05 eV, mostly from the basis.", "Spin–orbit coupling changes r²SCAN's gap by under 0.02 eV."], "on_the_method": {"caveats": ["The numerical error is about ±0.05 eV, mostly from the basis."], "uncertainty_of_the_calculation": {"band gap": "0.05 eV"}}}, "run_times": {"this_calculation": ["G₀W₀@HSE06 quasiparticle energies with their ground state, 4 runs (40 atoms): from 94 s (4 k-points, 2,444 bands, 100 eV screening cutoff) to 6.4 min (1 k-point, 9,354 bands, 260 eV screening cutoff) on 60 vCPUs (AMD EPYC), summing to 13 min.", "G₀W₀@HSE06 quasiparticle energies with their ground state, 2 runs (40 atoms, 1 k-point): 39 s (2,444 bands, 100 eV screening cutoff) and 1.8 min (2,609 bands, 105 eV screening cutoff) on 16 vCPUs.", "r²SCAN single point with band energies (40 atoms, 36 k-points, bands at 1 k-point): 11 s on 16 vCPUs (AMD EPYC).", "r²SCAN+SOC single point with band energies (40 atoms, 3×3×3 k-mesh, with a search for the band edges over many further k-points): 1.9 min on 16 vCPUs (Intel Xeon).", "Together these used 14 vCPU-hours."]}}